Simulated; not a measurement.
{"formula": "TbBiNi2O6", "space_group": "R3", "property": "band gap", "method": {"name": "HSE06, without phonons or spin–orbit coupling, but for the values that name the coupling", "program": "our DFT code", "known_error": "In our tests on 44 magnetic insulators of 3d metals, HSE06 missed the measured gap, mostly an edge of absorption, by 0.7 eV on average, and was usually too wide."}, "notes": ["The least direct gap is taken within one spin.", "Real 4f levels can lie within the gap, and absorb light below it.", "That is with the moments along c, and is only an estimate, since a magnet's band edges may be other states in the two methods.", "Coordinates of k are in the reciprocal axes of the conventional cell.", "The remaining notes are on the crystal's structure and ground state.", "Tb is calculated as trivalent, with its 4f electrons held in the core, so their moment and levels are left out. Its PAW file is pslibrary's, regenerated with an added f projector that was set by agreement with VASP.", "The ground state's values with spin–orbit coupling are our DFT code's without it, plus the changes that VASP finds in r²SCAN+U, since our DFT code can't add it with our PAW files that hold 4f electrons in the core.", "r²SCAN+U can choose the wrong magnetic order, or give one to a crystal that really has none."], "structure": {"cell": {"a": 5.383, "c": 14.332}, "sites": [["Tb", "3a", 0, 0, 0], ["Bi", "3a", 0, 0, 0.4881], ["Ni", "3a", 0, 0, 0.2837], ["Ni", "3a", 0, 0, 0.7868], ["O", "9b", 0.0161, 0.3154, 0.8804], ["O", "9b", 0.0242, 0.6245, 0.0513]], "relaxed_in": "r²SCAN+U (U = 2.4 eV on Ni)", "starting_structure": "a calculated one from the Alexandria database"}, "values": {"band_gap_eV": 2.17, "gap_type": "indirect", "valence_top_at": "zone-boundary point k = (0.5, 0, 0.5)", "conduction_bottom_at": "Γ", "least_direct_gap_eV": 2.32, "least_direct_gap_at": "Γ", "band_gap_with_spin_orbit_eV": 2.16, "sizes_of_the_largest_moments_within_atomic_spheres_μB": {"Ni": 1.69}}, "ground_state": {"method": "r²SCAN+U", "program": "our DFT code", "energy_above_hull_meV_per_atom": 34, "band_gap_eV": 1.27, "band_gap_with_spin_orbit_eV": 1.27, "magnetic_order_without_4f_moments": "ferrimagnetic"}, "notes_on_the_results": {"notes": ["Both edges belong to the spin of the negative moments.", "The gap with spin–orbit coupling is HSE06's, less the 0.01 eV that the coupling takes from the gap in VASP's r²SCAN+U on this structure.", "The remaining notes are on the crystal's structure and ground state.", "Tb's filled 4f level can really lie above the anions' bands, and narrow the gap greatly. Tb₂O₃'s measured optical gap is 3.8 eV (quoted by Gillen et al., arXiv:1208.0503), while in our test HSE06 gave 5.1 with Tb's 4f shell frozen.", "Its opposed Ni moments are equal, as in an antiferromagnet, and it counts as ferrimagnetic only because no symmetry relates their sites."]}, "run_times": {"this_property": ["Our DFT code, HSE06 single point (10 atoms, 4×4×4 k-mesh, spin-polarised): 54 s on 16 vCPUs (Intel Xeon)."]}}